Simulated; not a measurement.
{"formula": "RbAg2SbCl6", "space_group": "R3", "property": "relaxed structure and formation energy", "method": {"name": "r²SCAN+rVV10", "program": "dft"}, "notes": ["A learned potential took the relaxation's first steps, and DFT finished it. No distortion of lower symmetry was looked for, except any that an order of spins or orbitals brings, so the crystal may be unstable against one.", "The values with spin–orbit coupling rest on a further run, with no atom moved. All the others leave it out.", "The hull is built from a list of measured and predicted phases of these elements, in the same method. Most of those were relaxed by a learned potential and then loosely by DFT, which in a few left the potential's cell as it was.", "In our tests the cohesive energies of 22 transition metals missed by 0.4 eV per atom on average, and a compound carries its elements' errors in proportion.", "A label such as Ag1 counts that element's sites, in the structure's order.", "The formation energy is relative to bcc Rb, fcc Ag, rhombohedral Sb and Cl₂ molecules.", "Our list of phases has no other structure of this formula, so none was compared.", "r²SCAN+rVV10 puts Cu's and Ag's filled d levels too high, so such a compound's gap is typically 1 to 2 eV too narrow, and can close.", "With spin–orbit coupling a gap in r²SCAN+rVV10 is usually too narrow, so it needn't be nearer the real one than the gap without."], "structure": {"cell": {"a": 7.141, "c": 18.728}, "sites": [["Rb", "3a", 0, 0, 0], ["Ag", "3a", 0, 0, 0.2027], ["Ag", "3a", 0, 0, 0.7357], ["Sb", "3a", 0, 0, 0.5347], ["Cl", "9b", 0.0106, 0.3343, 0.7965], ["Cl", "9b", 0.1077, 0.7529, 0.2886]], "relaxed_in": "r²SCAN+rVV10", "before_relaxation": {"source": "a calculated one from the Alexandria database", "space_group": "R3", "cell": {"a": 7.275, "c": 19.366}, "sites": [["Rb", "3a", 0, 0, 0], ["Ag", "3a", 0, 0, 0.1989], ["Ag", "3a", 0, 0, 0.7381], ["Sb", "3a", 0, 0, 0.5306], ["Cl", "9b", 0.0078, 0.3361, 0.792], ["Cl", "9b", 0.104, 0.7443, 0.2808]]}}, "values": {"formation_energy_eV_per_atom": -1.144, "energy_above_hull_meV_per_atom": 48, "cohesive_energy_eV_per_atom": 2.93, "band_gap_eV": 2.97, "gap_is_direct": false, "least_direct_gap_eV": 3.03, "density_g_per_cm3": 3.83, "volume_Å3_per_atom": 27.57, "magnetic_order": "none", "formation_energy_with_spin_orbit_eV_per_atom": -1.138, "band_gap_with_spin_orbit_eV": 2.8, "least_direct_gap_with_spin_orbit_eV": 2.84, "dimensions_of_bonding": 3, "is_polar": true, "nearest_neighbours_Å": {"Sb–Cl": 2.58, "Ag–Cl": 2.61, "Rb–Cl": 3.19}, "neighbours": {"Rb": "6 Cl (3 at 3.19 and 3 at 3.37 Å) [RbCl₆ octahedron, angles 74 to 113°]", "Ag1": "6 Cl (3 at 2.71 and 3 at 2.77 Å) [AgCl₆ octahedron, angles 78 to 97°]", "Ag2": "6 Cl (3 at 2.61 and 3 at 2.92 Å) [AgCl₆ octahedron, uneven bonds, angles 73 to 102°]", "Sb": "6 Cl (3 at 2.58 and 3 at 2.80 Å) [SbCl₆ octahedron, angles 80 to 99°]", "Cl1": "2 Ag at 2.61 and 2.71 Å, 1 Sb at 2.80 Å and 1 Rb at 3.37 Å", "Cl2": "1 Sb at 2.58 Å, 2 Ag at 2.77 and 2.92 Å and 1 Rb at 3.19 Å"}, "shortest_distances_of_other_pairs_Å": {"Ag–Sb": 3.76, "Rb–Ag": 3.8}, "lowest_mixture_of_other_formulas": [{"formula": "AgCl", "space_group": "Fm-3m", "share_of_atoms": 0.4, "formation_energy_eV_per_atom": -0.673, "structure_is_from": "the Materials Project"}, {"formula": "RbSb2Cl7", "space_group": "P-1", "share_of_atoms": 0.333, "formation_energy_eV_per_atom": -1.367, "structure_is_by_analogy": true}, {"formula": "Rb2SbCl5", "space_group": "P2_1/c", "share_of_atoms": 0.267, "formation_energy_eV_per_atom": -1.751, "structure_is_by_analogy": true}], "energy_above_that_mixture_meV_per_atom": 48}, "notes_on_the_results": {"notes": ["Through its 6 Cl, Ag1 shares edges with 3 Sb, and corners with 6 Ag (Ag–Cl–Ag 130 to 157°). Through its 6 Cl, Ag2 shares a face with 1 Sb, and corners with 6 Ag (Ag–Cl–Ag 130 to 157°) and 3 Sb. Through its 6 Cl, Sb shares a face with 1 Ag, edges with 3 Ag, and corners with 3 Ag. That count leaves out Rb.", "No moments survive from a start with parallel spins.", "The band gap is indirect, from the zone-boundary point k = (0, 0.5, 1) to the zone-boundary point k = (0, 0, 1.5). The least direct gap lies at a point near k = (0, 0, 0.28). Here k is in the reciprocal axes of the conventional cell."], "on_the_method": {"known_error": "On compounds with a large volume per atom in our tests, it missed measured formation enthalpies by 0.06 eV per atom and volumes by 1.7% on average. Its competing phases and elements may have used any of our builds. Put on one zero, their energies agreed within 0.13 meV per atom in nine of ten, but about one magnetic run in fifty ended in another state."}}, "run_times": {"relaxation_and_ground_state": ["The learned potential PET-MAD, first guess at the structure, which DFT may not use (10 atoms): 14 s on 4 vCPUs (AMD EPYC).", "r²SCAN+rVV10 single point, 3 runs (10 atoms): from 8 s (3×3×3 k-mesh) to 21 s (162 k-points) on 4 vCPUs (Intel Xeon), summing to 49 s.", "r²SCAN+rVV10 relaxation (10 atoms, 50 k-points, 8 steps): 6 s on 16 vCPUs (AMD EPYC).", "r²SCAN+rVV10 single point with band energies, 2 runs (10 atoms, 50 k-points): 16 s (bands at 17 k-points) and 27 s (bands at 41 k-points) on 4 vCPUs (Intel Xeon).", "r²SCAN+rVV10+SOC single point with band energies, 2 runs (10 atoms, 3×3×3 k-mesh): 9 s (bands at 9 k-points) and 16 s (with a search for the band edges over many further k-points) on 16 vCPUs (Intel Xeon).", "Together these used 15 vCPU-minutes."]}}